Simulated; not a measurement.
{"formula": "Tl6CdF8", "space_group": "R-3", "property": "electric field gradients and quadrupole couplings", "method": {"name": "r²SCAN", "program": "dft", "known_error": "In our tests on 74 crystals, 83 quadrupole couplings of various elements lay typically 10% from the measured ones, and within 25% four times in five, though small ones can be far off."}, "notes": ["The gradients are for atoms at rest. Vzz is the tensor's principal value of largest size. A site's number counts its element's sites in the structure's order.", "Spin–orbit coupling is left out, which can move the gradients at and beside Tl. In our tests it moved some heavy elements' by next to nothing, and Bi's in Bi₂Se₃ by over half.", "We haven't compared a gradient at Tl with measurement, so the known error doesn't cover it.", "The remaining notes are on the crystal's structure and ground state.", "Without spin–orbit coupling, the gap in r²SCAN of a halide of Tl or Pb is typically about 10% too narrow.", "With spin–orbit coupling a gap in r²SCAN is usually too narrow, so it needn't be nearer the real one than the gap without."], "values": {"sites": {"Tl": {"Vzz_1e21_V_per_m2": -12.0, "asymmetry": 0.47}, "Cd": {"Vzz_1e21_V_per_m2": 1.29, "asymmetry": 0.0, "Vzz_axis": "along c"}, "F1": {"Vzz_1e21_V_per_m2": -3.75, "asymmetry": 0.0}, "F2": {"Vzz_1e21_V_per_m2": 3.57, "asymmetry": 0.71}}}, "structure": {"cell": {"a": 8.475, "c": 15.379}, "sites": [["Tl", "18f", 0.0452, 0.3045, 0.241], ["Cd", "3a", 0, 0, 0], ["F", "6c", 0, 0, 0.2672], ["F", "18f", 0.0395, 0.8016, 0.9194]], "relaxed_in": "r²SCAN", "starting_structure": "a calculated one from the Alexandria database"}, "ground_state": {"method": "r²SCAN", "program": "dft", "energy_above_hull_meV_per_atom": 33, "magnetic_order": "none"}, "run_times": {"this_property": ["r²SCAN single point with electric field gradients (15 atoms, 162 k-points): 26 s on 4 vCPUs (Intel Xeon)."]}}